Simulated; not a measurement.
{"formula": "Ti2RhIrAs2", "space_group": "Pm", "property": "point defect", "of": {"defect": "As vacancy", "site": ["As", "1b", 0.1239, 0.5, 0.875]}, "method": {"name": "DD-RSH-CAM supercell at one k-point, with the atoms held where r²SCAN left them after a search in PBEsol, and corrected for its size", "program": "Our DFT code for the hybrid's energies, with VASP 6.6.1 for the search and the defect's orbitals, our DFT code for the band gap and the permittivities, and pydefect 0.10.1 for the correction", "known_error": "This sort of defect wasn't checked systematically, but donors' levels deeper than 0.1 eV were 0.4 eV from measured ones on average, and anion vacancies' 0.2 eV. Those checks against measurement, and any on this hybrid's levels in the notes, took its energies from VASP, and weren't repeated with our DFT code's, which are used here."}, "notes": ["Each charge's spin was chosen at a k-point that splits degenerate levels, and in PBEsol unless another came close there, so a higher one may be the true one.", "The remaining notes are on the crystal's structure and ground state.", "The gap in r²SCAN is typically 20 to 30% too narrow, by our tests."], "caution": "Some of these results are doubtful; see the notes after them.", "values": {"host_band_gap_eV": 1.56, "stable_charges": null, "transition_levels": [{"charges": "+1/0", "above_valence_band_eV": 0.52, "below_conduction_band_eV": 1.04}, {"charges": "0/-1", "above_valence_band_eV": 0.72, "below_conduction_band_eV": 0.84}, {"charges": "-1/-2", "above_valence_band_eV": 0.78, "below_conduction_band_eV": 0.78}, {"charges": "-2/-3", "above_valence_band_eV": null, "below_conduction_band_eV": null}]}, "structure": {"cell": {"a": 7.2, "b": 4.158, "c": 13.784, "beta": 100.03}, "sites": [["Ti", "1a", 0, 0, 0], ["Ti", "1a", 0.2481, 0, 0.7498], ["Ti", "1a", 0.4985, 0, 0.5006], ["Ti", "1a", 0.7496, 0, 0.2486], ["Ti", "1b", 0.0017, 0.5, 0.5008], ["Ti", "1b", 0.2491, 0.5, 0.2484], ["Ti", "1b", 0.4999, 0.5, 0.0008], ["Ti", "1b", 0.7517, 0.5, 0.751], ["Rh", "1a", 0.187, 0, 0.5628], ["Rh", "1a", 0.6875, 0, 0.0615], ["Rh", "1a", 0.9373, 0, 0.8132], ["Rh", "1b", 0.1865, 0.5, 0.0616], ["Ir", "1a", 0.4375, 0, 0.3124], ["Ir", "1b", 0.4377, 0.5, 0.813], ["Ir", "1b", 0.688, 0.5, 0.5627], ["Ir", "1b", 0.9373, 0.5, 0.3127], ["As", "1a", 0.1251, 0, 0.3755], ["As", "1a", 0.3745, 0, 0.1239], ["As", "1a", 0.6256, 0, 0.8752], ["As", "1a", 0.8759, 0, 0.6259], ["As", "1b", 0.1239, 0.5, 0.875], ["As", "1b", 0.374, 0.5, 0.625], ["As", "1b", 0.6247, 0.5, 0.375], ["As", "1b", 0.8744, 0.5, 0.1241]], "relaxed_in": "r²SCAN", "starting_structure": "a calculated one from the Open Quantum Materials Database"}, "ground_state": {"method": "r²SCAN", "program": "our DFT code", "energy_above_hull_meV_per_atom": 0, "magnetic_order": "none"}, "notes_on_the_results": {"notes": ["Charges from +3 to −3 were calculated, in a supercell of 96 atoms whose images lie 11.0 Å apart. There, at one mean-value k-point, away from Γ, VASP relaxed 19 defect structures with PBEsol, and then, with r²SCAN, the best at each charge that the defect held. A relaxation stops, often at its first step in the second functional, once it is predicted to gain under 4 meV more in the first or 8 meV in the second, and that gain is counted. One that runs out of steps may have up to 50 meV left. The size correction (after Kumagai and Oba) uses a static permittivity of 24. Of three sites it is on the one that is lowest at a charge of +1, by 0.03 and 0.07 eV in PBEsol. Its other charges were started only there, and on another site its levels may differ. Of the eight sites that As has, only three were calculated.", "VASP then ran DD-RSH-CAM on five of the defect's structures and on the perfect cell, with the atoms held. Those are the states that were stable in r²SCAN or might become so, and the hybrid hasn't tested any other charge. The valence-band top is the perfect cell's highest level, moved by r²SCAN's step from its k-point to the true top, and the gap of 1.6 eV is DD-RSH-CAM's by our DFT code. These values leave out spin–orbit coupling, which narrows the ground state's gap by 0.10 eV. DD-RSH-CAM's share of exact exchange falls from 100% at short range to 6% at long range, which is the inverse of the crystal's electronic permittivity, and is half way between at 0.3 Å. Where a band edge is made of d levels whose shell isn't full, DD-RSH-CAM's gap can be far too wide: by 1 to 3 eV in the monoxides from MnO to NiO (Liu et al., 2020, J. Phys.: Condens. Matter 32, 015502). In our tests it is 0.7 eV too wide in TiO₂, whose shell is empty, and in LiCoO₂, whose cobalt has no moment, it is 6.5 eV where HSE06 gives 4.2. Our DFT code then ran each of VASP's DD-RSH-CAM supercells again, with its own PAW files, starting from VASP's spins, and sought no other spin. The hybrid's energies and forces, the potentials for its size corrections and the perfect cell's levels are all our DFT code's. VASP's runs give only the shapes and heights of the defect's orbitals, which decide whether a state counts, and the atoms' shares of the spin.", "The level (+1/0) lies 0.52 eV above the valence-band top and 1.04 eV below the conduction-band bottom. (0/−1) lies 0.72 eV above the valence-band top and 0.84 eV below the conduction-band bottom. (−1/−2) lies 0.78 eV above the valence-band top and 0.78 eV below the conduction-band bottom.", "At a charge of +1, its 3 nearest Rh (at first 2.54 Å away) move about 0.05 Å inwards, its nearest Ir (at first 2.55 Å away) moves by under 0.05 Å on average, and its 6 nearest Ti (at first 2.92 to 2.95 Å away) move about 0.05 Å outwards. At a charge of 0, with one unpaired electron and 68% of the atoms' spin on three Ti, its 3 nearest Rh (at first 2.54 Å away) move about 0.05 Å inwards, its nearest Ir (at first 2.55 Å away) moves about 0.05 Å outwards, and its 6 nearest Ti (at first 2.92 to 2.95 Å away) move by under 0.05 Å on average. At a charge of −1, with two unpaired electrons and 67% of the atoms' spin on five Ti, its 3 nearest Rh (at first 2.54 Å away) move by under 0.05 Å on average, its nearest Ir (at first 2.55 Å away) moves about 0.05 Å outwards, and its 6 nearest Ti (at first 2.92 to 2.95 Å away) move by under 0.05 Å on average. At a charge of −2, with three unpaired electrons and 74% of the atoms' spin on six Ti, its 3 nearest Rh (at first 2.54 Å away) move about 0.05 Å outwards, its nearest Ir (at first 2.55 Å away) moves about 0.05 Å outwards, and its 6 nearest Ti (at first 2.92 to 2.95 Å away) move about 0.05 Å inwards. At a charge of −3, with two unpaired electrons and 54% of the atoms' spin on three Ti, its 3 nearest Rh (at first 2.54 Å away) move about 0.05 Å outwards, its nearest Ir (at first 2.55 Å away) moves about 0.1 Å outwards, and its 6 nearest Ti (at first 2.92 to 2.95 Å away) move about 0.05 Å inwards.", "The study in r²SCAN has these doubts, which the hybrid hasn't tested. A separate search, for the crystal's doping limits, found this defect lower, with a formation energy at the valence-band top of 8.18 eV at a charge of −4, though perhaps on another site. So a stable charge or a level may be missing or wrong here.", "In r²SCAN another spin lay about as low at a charge of −1. The hybrid wasn't run with that spin, so such a charge may be more stable than it seems here.", "The charges 0 and −1 are stable by 0.10 eV at most, which is within this method's error, so they may not all be stable.", "At some charges this defect may have a lower structure than the one that is described here, on this site or another. So the values that this is likeliest to change aren't given, and the others are for the structures that were found."]}, "run_times": {"this_property": ["Our DFT code, r²SCAN DFPT permittivity and Born charges with their ground state (24 atoms, 70 k-points, further k-points of its own for the field's response): 2.3 min on 16 vCPUs (AMD EPYC).", "Our DFT code, RPA@r²SCAN dielectric matrix at one q-point with its ground state (24 atoms, 2 k-points, 1,695 empty bands, 150 eV screening cutoff): 70 s on 16 vCPUs (AMD EPYC).", "Our DFT code, DD-RSH-CAM single point (24 atoms, 40 k-points): 7.7 min on 32 vCPUs (Intel Xeon).", "Our DFT code, DD-RSH-CAM's screened stand-in single point with band energies (24 atoms, 40 k-points, bands at 4 k-points): 9.5 min on 32 vCPUs (Intel Xeon).", "Our DFT code, r²SCAN single point (24 atoms, 30 k-points): 29 s on 4 vCPUs (AMD EPYC).", "Our DFT code, HSE06 single point with band energies (24 atoms, 40 k-points, bands at 4 k-points): 4.5 min on 32 vCPUs (AMD EPYC).", "Our DFT code, r²SCAN single point with band energies (24 atoms, 48 k-points, bands at 4 k-points): 16 s on 16 vCPUs (AMD EPYC).", "Our DFT code, r²SCAN DFPT Γ-point phonons, permittivity and Born charges with their ground state (24 atoms, 70 k-points, further k-points of its own for the field's response): 5.5 min on 16 vCPUs (AMD EPYC).", "pydefect, finite-size charge corrections, 30 runs: 2 to 4 s each on 4 vCPUs, summing to 74 s.", "Our DFT code, DD-RSH-CAM single point of a supercell, 6 runs (1 k-point): from 13 min to 1.7 h (both of those: 95 atoms, spin-polarised) on 4 vCPUs (Intel Xeon), summing to 3.3 h.", "Its runs, timed or not, include those on the perfect crystal, and the semilocal search for the defect's structures."]}}